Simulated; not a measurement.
{"formula": "Ca3Ni2V3O12", "space_group": "I-42d", "property": "electric field gradients and quadrupole couplings", "method": {"name": "r²SCAN+U (U = 2.4 eV on Ni and 1 eV on V)", "program": "our DFT code", "known_error": "In our tests on 74 crystals, none a known magnet or with a U, 83 quadrupole couplings lay typically 10% from the measured ones, but small ones can be far off, and in four salts with nearly degenerate d orbitals Fe's Mössbauer splittings were mostly 1.6 to 3 times too large."}, "notes": ["The gradients are for atoms at rest. Vzz is the tensor's principal value of largest size. A coupling is the size of eQVzz/h, for the isotope's tabulated quadrupole moment Q (Stone, IAEA, INDC(NDS)-0833, 2021). A site's number counts its element's sites in the structure's order.", "The gradient at Ni is less sure than the known error says. In our repeats of gradients over 0.3 × 10²¹ V/m² that passed our other checks, our DFT code's and VASP's sizes differed by over a quarter at 17 of 48 sites of Ni and 12 of 44 of Ir, against 4% of all others.", "The gradients are those of the magnetic state, whose order, uneven filling of the orbitals or slight distortion can give a site a gradient or an asymmetry that the structure's symmetry forbids. Where it makes a site's atoms differ, the largest is given. An NQR line leaves out the hyperfine field of that order, which would split it.", "The remaining notes are on the crystal's structure and ground state.", "In our tests on oxides, the gap in r²SCAN with a U missed measured ones by 0.5 eV on average, and was about as often too wide as too narrow.", "r²SCAN+U can choose the wrong magnetic order, or give one to a crystal that really has none.", "With a U, an order of the d orbitals can distort a crystal far more than it really does."], "caution": "The crystal's structure or ground state is in some doubt; see the notes after the results.", "structure": {"cell": {"a": 12.404, "c": 12.338}, "sites": [["Ca", "8c", 0, 0, 0.2481], ["Ca", "8d", 0.1259, 0.25, 0.125], ["Ca", "8d", 0.6267, 0.25, 0.125], ["Ni", "16e", 0.0052, 0.2471, 0.3686], ["V", "4a", 0, 0, 0], ["V", "4b", 0, 0, 0.5], ["V", "8d", 0.3763, 0.25, 0.125], ["V", "8d", 0.8756, 0.25, 0.125], ["O", "16e", 0.0301, 0.6908, 0.0321], ["O", "16e", 0.0368, 0.2017, 0.7225], ["O", "16e", 0.0468, 0.5982, 0.3359], ["O", "16e", 0.0559, 0.0918, 0.4124], ["O", "16e", 0.1519, 0.7092, 0.8277], ["O", "16e", 0.1575, 0.2197, 0.9326]], "relaxed_in": "r²SCAN+U (U = 2.4 eV on Ni and 1 eV on V)", "starting_structure": "a calculated one from the Materials Project"}, "values": {"sites": {"Ca1": {"Vzz_1e21_V_per_m2": 1.98, "asymmetry": 0.38, "isotope": "43Ca", "quadrupole_coupling_size_MHz": 1.95, "highest_NQR_line_MHz": 0.412}, "Ca2": {"Vzz_1e21_V_per_m2": 2.69, "asymmetry": 0.02, "isotope": "43Ca", "quadrupole_coupling_size_MHz": 2.65, "highest_NQR_line_MHz": 0.569}, "Ca3": {"Vzz_1e21_V_per_m2": -2.43, "asymmetry": 0.79, "isotope": "43Ca", "quadrupole_coupling_size_MHz": 2.4, "highest_NQR_line_MHz": 0.48}, "Ni": {"Vzz_1e21_V_per_m2": 2.56, "asymmetry": 0.25, "isotope": "61Ni", "quadrupole_coupling_size_MHz": 10.0, "highest_NQR_line_MHz": 5.06}, "V1": {"Vzz_1e21_V_per_m2": -3.62, "asymmetry": 0.0, "Vzz_axis": "along c", "isotope": "51V", "quadrupole_coupling_size_MHz": 4.55, "highest_NQR_line_MHz": 0.975}, "V2": {"Vzz_1e21_V_per_m2": -4.88, "asymmetry": 0.0, "Vzz_axis": "along c", "isotope": "51V", "quadrupole_coupling_size_MHz": 6.14, "highest_NQR_line_MHz": 1.32}, "V3": {"Vzz_1e21_V_per_m2": -3.99, "asymmetry": 0.28, "Vzz_axis": "at right angles to c", "isotope": "51V", "quadrupole_coupling_size_MHz": 5.02, "highest_NQR_line_MHz": 1.07}, "V4": {"Vzz_1e21_V_per_m2": 3.19, "asymmetry": 0.25, "Vzz_axis": "at right angles to c", "isotope": "51V", "quadrupole_coupling_size_MHz": 4.01, "highest_NQR_line_MHz": 0.853}, "O1": {"Vzz_1e21_V_per_m2": 3.36, "asymmetry": 0.28, "isotope": "17O", "quadrupole_coupling_size_MHz": 2.08, "highest_NQR_line_MHz": 0.614}, "O2": {"Vzz_1e21_V_per_m2": 2.99, "asymmetry": 0.55, "isotope": "17O", "quadrupole_coupling_size_MHz": 1.85, "highest_NQR_line_MHz": 0.527}, "O3": {"Vzz_1e21_V_per_m2": 3.07, "asymmetry": 0.37, "isotope": "17O", "quadrupole_coupling_size_MHz": 1.9, "highest_NQR_line_MHz": 0.556}, "O4": {"Vzz_1e21_V_per_m2": 3.1, "asymmetry": 0.62, "isotope": "17O", "quadrupole_coupling_size_MHz": 1.92, "highest_NQR_line_MHz": 0.541}, "O5": {"Vzz_1e21_V_per_m2": 3.11, "asymmetry": 0.44, "isotope": "17O", "quadrupole_coupling_size_MHz": 1.92, "highest_NQR_line_MHz": 0.558}, "O6": {"Vzz_1e21_V_per_m2": 3.49, "asymmetry": 0.27, "isotope": "17O", "quadrupole_coupling_size_MHz": 2.16, "highest_NQR_line_MHz": 0.639}}}, "ground_state": {"method": "r²SCAN+U", "program": "our DFT code", "energy_above_hull_meV_per_atom": 0, "magnetic_order": "ferrimagnetic", "kind_of_order_is_decided_in_this_method": false}, "notes_on_the_results": {"notes": ["By Löwdin's projections, V1's d orbitals hold 3.25 electrons, and dxy + dx²−y² − (dxz + dyz)/2 − dz² is −0.05, with z along the axis of Vzz; V2's d orbitals hold 3.25 electrons, and dxy + dx²−y² − (dxz + dyz)/2 − dz² is −0.06, with z along the axis of Vzz; V3's d orbitals hold 3.25 electrons, and dxy + dx²−y² − (dxz + dyz)/2 − dz² is −0.05, with z along the axis of Vzz. These counts move charge from anions to cations, so they compare only between sites with like neighbours, and to about 0.03 electron. A positive imbalance makes Vzz more positive, but uneven p orbitals, which aren't counted, often outweigh it.", "The remaining notes are on the crystal's structure and ground state.", "The crystal's relaxation began in space group Ia-3d with 80 atoms in the primitive cell, and didn't keep that symmetry.", "The lowest calculated mixture of competing phases rests on the fitted energy of Ni, with which that metal's compounds are usually off by 0.1 eV for each of its atoms, and seldom by over 0.3. Alloys and other metal-rich compounds of Ni are left out in r²SCAN+U, and one of them might lower the mixture.", "The magnetic order is undecided, since the states that were compared may fill their orbitals differently.", "Against the structure on which the magnetic orders were first compared, the lowest one's relaxation shifts atoms by up to 0.11 Å.", "The electrons with a U may settle in several states, and this is the lowest that a search found in this cell."]}, "run_times": {"this_property": ["Our DFT code, r²SCAN+U single point with electric field gradients (80 atoms, 45 k-points, spin-polarised): 5.6 min on 16 vCPUs (Intel Xeon).", "Our DFT code, r²SCAN+U single point (80 atoms, 45 k-points, spin-polarised): 6.9 min on 16 vCPUs (Intel Xeon).", "Together these used 3.3 vCPU-hours."]}}